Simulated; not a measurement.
{"formula": "Na4Y3InSe8", "space_group": "R-3m", "property": "Bader charges", "method": {"name": "r²SCAN+rVV10, with Bader's analysis of the density", "program": "our DFT code", "known_error": "In our tests on over 100 crystals, our DFT code's and VASP's mean charges of an element differed by 0.01 e in the median, and by about 0.3 e at most, in perchlorates, where our DFT code's match a calculation with all the electrons."}, "notes": ["Sites are numbered by element in the order of the structure's list, and are given only where an element's atoms differ by 0.05 e or more.", "A Bader charge is not an oxidation state: in a salt it's usually smaller, and in an alloy it also counts how the atoms share the space.", "Our own script averages the atoms' charges, and gives any maximum of the density on a bond between two like atoms of a non-metal or metalloid to those atoms."], "caution": "The crystal's structure or ground state is in some doubt; see the notes after the results.", "values": {"mean_charges_e": {"Na": 0.86, "Y": 1.97, "In": 1.28, "Se": -1.33}, "charges_of_unlike_sites_e": {"Se1": -1.41, "Se2": -1.3}, "mean_basin_volumes_Å3": {"Na": 9.5, "Y": 15.0, "In": 17.0, "Se": 37.2}}, "structure": {"cell": {"a": 8.16, "c": 20.677}, "sites": [["Na", "3a", 0, 0, 0], ["Na", "9e", 0.5, 0, 0], ["Y", "9d", 0.5, 0, 0.5], ["In", "3b", 0, 0, 0.5], ["Se", "6c", 0, 0, 0.2443], ["Se", "18h", 0.1632, 0.8368, 0.5771]], "relaxed_in": "r²SCAN+rVV10", "starting_structure": "a calculated one from the Alexandria database"}, "ground_state": {"method": "r²SCAN+rVV10", "program": "our DFT code", "energy_above_hull_meV_per_atom": 18, "magnetic_order": "none"}, "notes_on_the_results": {"notes": ["The remaining notes are on the crystal's structure and ground state.", "At its size, the gap in r²SCAN+rVV10 is typically 20 to 40% too narrow, by our tests, and can be under half the real one."]}, "run_times": {"this_property": ["Our DFT code, r²SCAN+rVV10 single point with Bader charges (16 atoms, 100 k-points): 76 s on 4 vCPUs (Intel Xeon)."]}}